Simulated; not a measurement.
{"formula": "Ti3RhPd2", "space_group": "Pmmm", "property": "relaxed structure and formation energy", "method": {"name": "r²SCAN", "program": "dft", "known_error": "On alloys and other crystals with few anions or none in our tests, it missed measured formation enthalpies by 0.05 eV per atom and volumes by 1.5% on average. Its competing phases and elements may have used any of our builds. Put on one zero, their energies agreed within 0.13 meV per atom in nine of ten, but about one magnetic run in fifty ended in another state."}, "notes": ["A learned potential took the relaxation's first steps, and DFT finished it. No distortion of lower symmetry was looked for, except any that an order of spins or orbitals brings, so the crystal may be unstable against one.", "The hull is built from a list of measured and predicted phases of these elements, in the same method. Most of those were relaxed by a learned potential and then loosely by DFT, which in a few left the potential's cell as it was.", "In our tests the cohesive energies of 22 transition metals missed by 0.4 eV per atom on average, and a compound carries its elements' errors in proportion.", "The states at the Fermi level are averaged over about 0.1 eV.", "A label such as Ti1 counts that element's sites, in the structure's order.", "The formation energy is relative to ω-Ti (lower in r²SCAN than its usual form), fcc Rh and fcc Pd (ferromagnetic in r²SCAN, unlike the real metal; the moments lower that metal by about 10 meV per Pd atom).", "Our list of phases has no other structure of this formula, so none was compared.", "r²SCAN can give a metal moments that are too large, or that the real one lacks, and can choose the wrong order."], "caution": "Some of these results are doubtful; see the notes after them.", "values": {"formation_energy_eV_per_atom": -0.607, "energy_above_hull_meV_per_atom": 51, "cohesive_energy_eV_per_atom": 5.22, "band_gap_eV": 0.0, "states_at_fermi_level_per_eV_per_atom": 0.96, "unenhanced_sommerfeld_coefficient_mJ_per_K2_per_mol_of_atoms": 2.26, "density_g_per_cm3": 8.35, "volume_Å3_per_atom": 15.23, "magnetic_order": "ferromagnetic", "kind_of_order_is_decided_in_this_method": false, "net_moment_μB_per_formula_unit": 2.12, "dimensions_of_bonding": 3, "is_polar": false, "nearest_neighbours_Å": {"Ti–Rh": 2.72, "Ti–Pd": 2.75}, "neighbours": {"Ti1": "8 Pd at 2.75 Å and 4 Ti (2 at 2.88 and 2 at 2.92 Å) [cuboctahedron]", "Ti2": "4 Rh at 2.72 Å, 4 Ti (1 at 2.74, 2 at 2.88 and 1 at 2.92 Å) and 4 Pd at 2.78 Å [cuboctahedron]", "Rh": "8 Ti at 2.72 Å, 2 Pd at 2.86 Å and 2 Rh at 2.88 Å [cuboctahedron]", "Pd": "8 Ti (4 at 2.75 and 4 at 2.78 Å), 3 Pd (1 at 2.86 and 2 at 2.88 Å) and 1 Rh at 2.86 Å [cuboctahedron]"}, "lowest_mixture_of_other_formulas": [{"formula": "Ti2Rh", "space_group": "I4/mmm", "share_of_atoms": 0.5, "formation_energy_eV_per_atom": -0.667, "structure_is_from": "the Materials Project"}, {"formula": "TiPd2", "space_group": "Immm", "share_of_atoms": 0.5, "formation_energy_eV_per_atom": -0.649, "structure_is_from": "the Materials Project"}], "energy_above_that_mixture_meV_per_atom": 51}, "structure": {"cell": {"a": 2.879, "b": 3.699, "c": 8.578}, "sites": [["Ti", "1a", 0, 0, 0], ["Ti", "2q", 0, 0, 0.34], ["Rh", "1h", 0.5, 0.5, 0.5], ["Pd", "2t", 0.5, 0.5, 0.1667]], "relaxed_in": "r²SCAN", "before_relaxation": {"source": "a calculated one from the Alexandria database", "space_group": "P4/mmm", "cell": {"a": 3.297, "c": 8.606}, "sites": [["Ti", "1a", 0, 0, 0], ["Ti", "2g", 0, 0, 0.3396], ["Rh", "1d", 0.5, 0.5, 0.5], ["Pd", "2h", 0.5, 0.5, 0.1648]]}}, "notes_on_the_results": {"notes": ["The crystal's relaxation began in space group P4/mmm with 6 atoms in the primitive cell, and didn't keep that symmetry.", "The magnetic order is undecided, since an order that lay near or below parallel spins in rougher runs has no final run on this structure."]}, "run_times": {"relaxation_and_ground_state": ["The learned potential PET-MAD, first guess at the structure, which DFT may not use (6 atoms): 11 s on 4 vCPUs (AMD EPYC).", "r²SCAN single point, 35 runs: from 7 s (6 atoms, 324 k-points, light settings) to 40 s (6 atoms, 968 k-points, spin-polarised) on 4 vCPUs (AMD EPYC), summing to 11 min.", "r²SCAN single point, 4 runs (12 atoms, spin-polarised): from 17 s to 25 s (both of those: 512 k-points) on 16 vCPUs (AMD EPYC), summing to 78 s.", "r²SCAN relaxation, 14 runs: from 9 s (6 atoms, 1,024 k-points, 4 steps) to 49 s (12 atoms, 192 k-points, spin-polarised, 12 steps) on 16 vCPUs (AMD EPYC), summing to 5.0 min.", "r²SCAN single point, 8 runs (spin-polarised): from 29 s (6 atoms, 990 k-points) to 79 s (12 atoms, 480 k-points) on 4 vCPUs (Intel Xeon), summing to 5.8 min.", "r²SCAN relaxation, 4 runs (spin-polarised): from 22 s (6 atoms, 378 k-points, 4 steps) to 2.8 min (12 atoms, 480 k-points, 4 steps) on 4 vCPUs (Intel Xeon), summing to 5.4 min.", "r²SCAN single point with band energies (6 atoms, 990 k-points, bands at 408 k-points, spin-polarised): 67 s on 4 vCPUs (Intel Xeon).", "Together these used 3.2 vCPU-hours."]}}